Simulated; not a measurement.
{"material": "amorphous Mg₀.₆Be₀.₄O₁ on GaN", "family": "amorphous insulators on GaN and silicon carbide", "design": {"channel": "GaN", "host": "Mg", "guest": "Be", "share": 0.4, "nitrogen": 0}, "what": "one periodic stack of amorphous Mg₀.₆Be₀.₄O₁ and GaN(0001), with two interfaces", "formula": "Be29Ga120Mg44H18N120O82", "method": "Quenched from the melt with the learned potential PET-MAD, and partly relaxed in r²SCAN with the channel's inner planes held. The barriers use this stack's line-up, HSE06 edges for the channel, and dielectric-dependent PBE0 edges for the vibrating glass. The channel is two mirrored halves, whose backs are capped with hydrogen and face each other across a gap.", "check_against_measurements": {"summary": "Barriers for holes were compared with 18 photoemission values from three groups, mostly of simple oxides on GaN. A change of insulator within one group's values was 0.63 eV off, against 1.03 eV for predicting no change, but among the metal oxides alone it was hardly better than predicting no change. Barriers for electrons failed the same check (1.6 eV off, no better than no change), and oxynitrides, the interface's own dipole and the other properties are unchecked.", "properties": {"barrier for holes": {"bar": "missed, with an error in a change of 0.63 eV, where 0.5 was allowed and predicting no change gives 1.03", "least_change_taken_as_resolved": "0.65 eV"}}, "failed": {"barrier for electrons": "an error in a change of 1.63 eV, against a bar of 0.50 and 1.60 for predicting no change"}}, "known_limit": "Against 12 measured cases on GaN and SiC, ten of this method's conduction edges were within about 0.8 eV, as often high as low. MgO's was about 3 eV too low, and that of an oxide of Al and Ti 1.5 eV too high. So a change in the barrier for electrons between insulators was no better than predicting none.", "caveats": ["By our own rule, a cell is partly crystallised if its cations' strongest Bragg peak is over half a perfect crystal's. Glassy ones have 0.15 to 0.4 of it, and some lie between.", "The hybrid's gaps of these glasses can miss those of real films by about 2 eV either way. Silica's is 9.9 eV against a measured 8.9 (Afanas'ev and Stesmans, 2000), and MgO's barriers on GaN are 2.3 eV for holes and 0.1 for electrons, against a measured 1.2 and 2.8 (Supardan and colleagues, 2019)."], "why_null": "On GaN, this method put the conduction edge about 3 eV too low for MgO, and 1.5 eV too high for an oxide of Al and Ti, so it gives no barrier for electrons for insulators like those.", "against_photoemission": "This very pair wasn't compared. In the check's MgO on GaN, the insulator's conduction edge over the channel's valence edge is 2.91 eV below one group's measured value, and the barrier for holes is 1.12 eV above one group's measured value. This design may miss by another amount.", "quench_ps": 13.8, "partly_crystallised": false, "strongest_bragg_peak_of_the_cations": 0.183, "barriers_ev": {"electrons": null, "holes": 1.558}, "r2scan_gap_at_one_k_point_ev": 2.349, "largest_force_left_ev_angstrom": 0.11, "structure_from_learned_potential": {"lattice_angstrom": [[9.567, 5.524, 0.0], [-9.567, 5.524, 0.0], [0.0, 0.0, 46.079]], "sites_fractional": [["Ga", 0.9983, 0.4962, 0.6099], ["Ga", 0.1675, 0.8325, 0.6085], ["Ga", 0.9979, 0.0023, 0.6063], ["Ga", 0.1674, 0.3336, 0.6097], ["Ga", 0.3328, 0.6676, 0.6088], ["Ga", 0.3316, 0.1647, 0.6076], ["Ga", 0.499, 0.5, 0.6105], ["Ga", 0.6684, 0.8345, 0.6073], ["Ga", 0.4956, 0.9972, 0.6096], ["Ga", 0.6666, 0.3349, 0.61], ["Ga", 0.8314, 0.6647, 0.6096], ["Ga", 0.834, 0.1652, 0.607], ["N", 0.1638, 0.6635, 0.5952], ["N", 0.3326, 0.9986, 0.5944], ["N", 0.167, 0.1681, 0.5943], ["N", 0.3346, 0.5016, 0.5954], ["N", 0.4993, 0.8339, 0.5949], ["N", 0.5002, 0.3343, 0.5957], ["N", 0.6656, 0.6646, 0.5952], ["N", 0.8318, 0.9999, 0.593], ["N", 0.6642, 0.1657, 0.5961], ["N", 0.8333, 0.4989, 0.5956], ["N", 0.9995, 0.8328, 0.5956], ["N", 0.0005, 0.3329, 0.5949], ["Ga", 0.1661, 0.6658, 0.5527], ["Ga", 0.3334, 0.9997, 0.5523], ["Ga", 0.167, 0.1676, 0.5522], ["Ga", 0.3339, 0.5003, 0.553], ["Ga", 0.4997, 0.8335, 0.5525], ["Ga", 0.5005, 0.3341, 0.5529], ["Ga", 0.6663, 0.6658, 0.5528], ["Ga", 0.833, 0.9999, 0.5514], ["Ga", 0.6658, 0.1665, 0.553], ["Ga", 0.8335, 0.4998, 0.5529], ["Ga", 0.9999, 0.8328, 0.5527], ["Ga", 0.0008, 0.3338, 0.5526], ["N", 0.0, 0.5, 0.5386], ["N", 0.1667, 0.8333, 0.5386], ["N", 0.0, 0.0, 0.5386], ["N", 0.1667, 0.3333, 0.5386], ["N", 0.3333, 0.6667, 0.5386], ["N", 0.3333, 0.1667, 0.5386], ["N", 0.5, 0.5, 0.5386], ["N", 0.6667, 0.8333, 0.5386], ["N", 0.5, 0.0, 0.5386], ["N", 0.6667, 0.3333, 0.5386], ["N", 0.8333, 0.6667, 0.5386], ["N", 0.8333, 0.1667, 0.5386], ["Ga", 0.0, 0.5, 0.4962], ["Ga", 0.1667, 0.8333, 0.4962], ["Ga", 0.0, 0.0, 0.4962], ["Ga", 0.1667, 0.3333, 0.4962], ["Ga", 0.3333, 0.6667, 0.4962], ["Ga", 0.3333, 0.1667, 0.4962], ["Ga", 0.5, 0.5, 0.4962], ["Ga", 0.6667, 0.8333, 0.4962], ["Ga", 0.5, 0.0, 0.4962], ["Ga", 0.6667, 0.3333, 0.4962], ["Ga", 0.8333, 0.6667, 0.4962], ["Ga", 0.8333, 0.1667, 0.4962], ["N", 0.1667, 0.6667, 0.4823], ["N", 0.3333, 1.0, 0.4823], ["N", 0.1667, 0.1667, 0.4823], ["N", 0.3333, 0.5, 0.4823], ["N", 0.5, 0.8333, 0.4823], ["N", 0.5, 0.3333, 0.4823], ["N", 0.6667, 0.6667, 0.4823], ["N", 0.8333, 1.0, 0.4823], ["N", 0.6667, 0.1667, 0.4823], ["N", 0.8333, 0.5, 0.4823], ["N", 0.0, 0.8333, 0.4823], ["N", 1.0, 0.3333, 0.4823], ["Ga", 0.1667, 0.6667, 0.4398], ["Ga", 0.3333, 1.0, 0.4398], ["Ga", 0.1667, 0.1667, 0.4398], ["Ga", 0.3333, 0.5, 0.4398], ["Ga", 0.5, 0.8333, 0.4398], ["Ga", 0.5, 0.3333, 0.4398], ["Ga", 0.6667, 0.6667, 0.4398], ["Ga", 0.8333, 1.0, 0.4398], ["Ga", 0.6667, 0.1667, 0.4398], ["Ga", 0.8333, 0.5, 0.4398], ["Ga", 0.0, 0.8333, 0.4398], ["Ga", 1.0, 0.3333, 0.4398], ["N", 0.0, 0.5, 0.4259], ["N", 0.1667, 0.8333, 0.4259], ["N", 0.0, 0.0, 0.4259], ["N", 0.1667, 0.3333, 0.4259], ["N", 0.3333, 0.6667, 0.4259], ["N", 0.3333, 0.1667, 0.4259], ["N", 0.5, 0.5, 0.4259], ["N", 0.6667, 0.8333, 0.4259], ["N", 0.5, 0.0, 0.4259], ["N", 0.6667, 0.3333, 0.4259], ["N", 0.8333, 0.6667, 0.4259], ["N", 0.8333, 0.1667, 0.4259], ["Ga", 0.0, 0.5, 0.3834], ["Ga", 0.1667, 0.8333, 0.3834], ["Ga", 0.0, 0.0, 0.3834], ["Ga", 0.1667, 0.3333, 0.3834], ["Ga", 0.3333, 0.6667, 0.3834], ["Ga", 0.3333, 0.1667, 0.3834], ["Ga", 0.5, 0.5, 0.3834], ["Ga", 0.6667, 0.8333, 0.3834], ["Ga", 0.5, 0.0, 0.3834], ["Ga", 0.6667, 0.3333, 0.3834], ["Ga", 0.8333, 0.6667, 0.3834], ["Ga", 0.8333, 0.1667, 0.3834], ["N", 0.1667, 0.6667, 0.3696], ["N", 0.3333, 1.0, 0.3696], ["N", 0.1667, 0.1667, 0.3696], ["N", 0.3333, 0.5, 0.3696], ["N", 0.5, 0.8333, 0.3696], ["N", 0.5, 0.3333, 0.3696], ["N", 0.6667, 0.6667, 0.3696], ["N", 0.8333, 1.0, 0.3696], ["N", 0.6667, 0.1667, 0.3696], ["N", 0.8333, 0.5, 0.3696], ["N", 0.0, 0.8333, 0.3696], ["N", 1.0, 0.3333, 0.3696], ["H", 0.3333, 1.0, 0.3474], ["H", 0.1667, 0.1667, 0.3474], ["H", 0.3333, 0.5, 0.3474], ["H", 0.5, 0.8333, 0.3474], ["H", 0.6667, 0.6667, 0.3474], ["H", 0.6667, 0.1667, 0.3474], ["H", 0.8333, 0.5, 0.3474], ["H", 0.0, 0.8333, 0.3474], ["H", 1.0, 0.3333, 0.3474], ["Ga", 0.0068, 0.5053, 0.0011], ["Ga", 0.1761, 0.8419, 0.9996], ["Ga", 0.0003, 0.9994, 0.9987], ["Ga", 0.1647, 0.3304, 0.0005], ["Ga", 0.3389, 0.6738, 0.0012], ["Ga", 0.3372, 0.1686, 0.0017], ["Ga", 0.5075, 0.5004, 0.0002], ["Ga", 0.6669, 0.836, 0.9984], ["Ga", 0.5042, 0.0056, 0.9996], ["Ga", 0.6726, 0.3336, 0.0012], ["Ga", 0.8374, 0.6678, 0.0013], ["Ga", 0.8371, 0.1731, 0.9998], ["N", 0.1718, 0.6732, 0.0141], ["N", 0.3384, 0.0045, 0.015], ["N", 0.1678, 0.1664, 0.0137], ["N", 0.3368, 0.4999, 0.0121], ["N", 0.5045, 0.8393, 0.0142], ["N", 0.505, 0.3339, 0.0147], ["N", 0.6693, 0.6705, 0.0135], ["N", 0.8347, 0.0033, 0.0125], ["N", 0.6707, 0.1683, 0.0143], ["N", 0.8386, 0.5011, 0.0148], ["N", 0.0043, 0.8353, 0.0135], ["N", 0.0039, 0.3365, 0.0149], ["Ga", 0.1672, 0.6679, 0.0565], ["Ga", 0.3341, 0.0002, 0.0568], ["Ga", 0.1664, 0.1662, 0.0563], ["Ga", 0.3337, 0.4997, 0.0559], ["Ga", 0.5013, 0.8348, 0.0563], ["Ga", 0.5008, 0.3333, 0.0568], ["Ga", 0.667, 0.6676, 0.0562], ["Ga", 0.8334, 0.0003, 0.0556], ["Ga", 0.667, 0.1665, 0.0565], ["Ga", 0.834, 0.4999, 0.0568], ["Ga", 0.0011, 0.8339, 0.0561], ["Ga", 0.0001, 0.3334, 0.0567], ["N", 0.0, 0.5, 0.0703], ["N", 0.1667, 0.8333, 0.0703], ["N", 0.0, 0.0, 0.0703], ["N", 0.1667, 0.3333, 0.0703], ["N", 0.3333, 0.6667, 0.0703], ["N", 0.3333, 0.1667, 0.0703], ["N", 0.5, 0.5, 0.0703], ["N", 0.6667, 0.8333, 0.0703], ["N", 0.5, 0.0, 0.0703], ["N", 0.6667, 0.3333, 0.0703], ["N", 0.8333, 0.6667, 0.0703], ["N", 0.8333, 0.1667, 0.0703], ["Ga", 0.0, 0.5, 0.1127], ["Ga", 0.1667, 0.8333, 0.1127], ["Ga", 0.0, 0.0, 0.1127], ["Ga", 0.1667, 0.3333, 0.1127], ["Ga", 0.3333, 0.6667, 0.1127], ["Ga", 0.3333, 0.1667, 0.1127], ["Ga", 0.5, 0.5, 0.1127], ["Ga", 0.6667, 0.8333, 0.1127], ["Ga", 0.5, 0.0, 0.1127], ["Ga", 0.6667, 0.3333, 0.1127], ["Ga", 0.8333, 0.6667, 0.1127], ["Ga", 0.8333, 0.1667, 0.1127], ["N", 0.1667, 0.6667, 0.1266], ["N", 0.3333, 1.0, 0.1266], ["N", 0.1667, 0.1667, 0.1266], ["N", 0.3333, 0.5, 0.1266], ["N", 0.5, 0.8333, 0.1266], ["N", 0.5, 0.3333, 0.1266], ["N", 0.6667, 0.6667, 0.1266], ["N", 0.8333, 1.0, 0.1266], ["N", 0.6667, 0.1667, 0.1266], ["N", 0.8333, 0.5, 0.1266], ["N", 0.0, 0.8333, 0.1266], ["N", 1.0, 0.3333, 0.1266], ["Ga", 0.1667, 0.6667, 0.1691], ["Ga", 0.3333, 1.0, 0.1691], ["Ga", 0.1667, 0.1667, 0.1691], ["Ga", 0.3333, 0.5, 0.1691], ["Ga", 0.5, 0.8333, 0.1691], ["Ga", 0.5, 0.3333, 0.1691], ["Ga", 0.6667, 0.6667, 0.1691], ["Ga", 0.8333, 1.0, 0.1691], ["Ga", 0.6667, 0.1667, 0.1691], ["Ga", 0.8333, 0.5, 0.1691], ["Ga", 0.0, 0.8333, 0.1691], ["Ga", 1.0, 0.3333, 0.1691], ["N", 0.0, 0.5, 0.183], ["N", 0.1667, 0.8333, 0.183], ["N", 0.0, 0.0, 0.183], ["N", 0.1667, 0.3333, 0.183], ["N", 0.3333, 0.6667, 0.183], ["N", 0.3333, 0.1667, 0.183], ["N", 0.5, 0.5, 0.183], ["N", 0.6667, 0.8333, 0.183], ["N", 0.5, 0.0, 0.183], ["N", 0.6667, 0.3333, 0.183], ["N", 0.8333, 0.6667, 0.183], ["N", 0.8333, 0.1667, 0.183], ["Ga", 0.0, 0.5, 0.2255], ["Ga", 0.1667, 0.8333, 0.2255], ["Ga", 0.0, 0.0, 0.2255], ["Ga", 0.1667, 0.3333, 0.2255], ["Ga", 0.3333, 0.6667, 0.2255], ["Ga", 0.3333, 0.1667, 0.2255], ["Ga", 0.5, 0.5, 0.2255], ["Ga", 0.6667, 0.8333, 0.2255], ["Ga", 0.5, 0.0, 0.2255], ["Ga", 0.6667, 0.3333, 0.2255], ["Ga", 0.8333, 0.6667, 0.2255], ["Ga", 0.8333, 0.1667, 0.2255], ["N", 0.1667, 0.6667, 0.2393], ["N", 0.3333, 1.0, 0.2393], ["N", 0.1667, 0.1667, 0.2393], ["N", 0.3333, 0.5, 0.2393], ["N", 0.5, 0.8333, 0.2393], ["N", 0.5, 0.3333, 0.2393], ["N", 0.6667, 0.6667, 0.2393], ["N", 0.8333, 1.0, 0.2393], ["N", 0.6667, 0.1667, 0.2393], ["N", 0.8333, 0.5, 0.2393], ["N", 0.0, 0.8333, 0.2393], ["N", 1.0, 0.3333, 0.2393], ["H", 0.3333, 1.0, 0.2615], ["H", 0.1667, 0.1667, 0.2615], ["H", 0.3333, 0.5, 0.2615], ["H", 0.5, 0.8333, 0.2615], ["H", 0.6667, 0.6667, 0.2615], ["H", 0.6667, 0.1667, 0.2615], ["H", 0.8333, 0.5, 0.2615], ["H", 0.0, 0.8333, 0.2615], ["H", 1.0, 0.3333, 0.2615], ["Mg", 0.4755, 0.7084, 0.8832], ["Mg", 0.1874, 0.6257, 0.7266], ["Be", 0.4955, 0.1656, 0.789], ["O", 0.1188, 0.6098, 0.8654], ["Mg", 0.7261, 0.9061, 0.7733], ["Mg", 0.1683, 0.7066, 0.7886], ["O", 0.9535, 0.5148, 0.7565], ["O", 0.0325, 0.6246, 0.7055], ["O", 0.4781, 0.9849, 0.651], ["O", 0.4687, 0.2879, 0.6969], ["O", 0.5485, 0.8349, 0.6973], ["Be", 0.4999, 0.7859, 0.9455], ["Be", 0.7949, 0.0914, 0.7123], ["O", 0.2937, 0.2096, 0.8607], ["Be", 0.3174, 0.9631, 0.7533], ["Mg", 0.2635, 0.048, 0.8868], ["O", 0.3128, 0.6726, 0.7615], ["O", 0.7691, 0.0665, 0.7451], ["O", 0.696, 0.357, 0.9601], ["O", 0.7215, 0.2248, 0.9121], ["Be", 0.6241, 0.7728, 0.7141], ["O", 0.2789, 0.8105, 0.8261], ["O", 0.9941, 0.4872, 0.651], ["Be", 0.9991, 0.3361, 0.9499], ["Mg", 0.0125, 0.0157, 0.722], ["Be", 0.326, 0.1723, 0.7113], ["O", 0.7594, 0.5049, 0.7159], ["Mg", 0.5604, 0.3846, 0.7338], ["O", 0.3853, 0.337, 0.9167], ["O", 0.3411, 0.1749, 0.9603], ["O", 0.8372, 0.1555, 0.6476], ["O", 0.0153, 0.8727, 0.6922], ["Mg", 0.7585, 0.4194, 0.7737], ["Mg", 0.4967, 0.1709, 0.6673], ["O", 0.5868, 0.2548, 0.7596], ["Be", 0.7452, 0.2633, 0.9444], ["Mg", 0.264, 0.492, 0.8136], ["Be", 0.445, 0.821, 0.7652], ["O", 0.2424, 0.3115, 0.8079], ["Mg", 0.8434, 0.6425, 0.8215], ["O", 0.8727, 0.0512, 0.7995], ["Mg", 0.6673, 0.5092, 0.6745], ["O", 0.0875, 0.2802, 0.8702], ["Mg", 0.5478, 0.7366, 0.8236], ["O", 0.2022, 0.8797, 0.9599], ["Be", 0.0313, 0.8196, 0.769], ["Be", 0.436, 0.8597, 0.7114], ["Mg", 0.1727, 0.4734, 0.881], ["O", 0.8974, 0.2837, 0.7816], ["Be", 0.3181, 0.8217, 0.6618], ["O", 0.4969, 0.5015, 0.6515], ["O", 0.07, 0.6772, 0.9165], ["O", 0.54, 0.4704, 0.961], ["Mg", 0.4615, 0.9542, 0.8125], ["Mg", 0.9415, 0.48, 0.843], ["O", 0.4722, 0.5696, 0.796], ["O", 0.6486, 0.8369, 0.9583], ["Mg", 0.1572, 0.1561, 0.9394], ["O", 0.497, 0.0322, 0.9606], ["Be", 0.9036, 0.1691, 0.7633], ["Mg", 0.7661, 0.6806, 0.7359], ["Be", 0.1559, 0.1952, 0.8753], ["Be", 0.9265, 0.0958, 0.662], ["O", 0.1125, 0.8684, 0.8719], ["Be", 0.2468, 0.6855, 0.8453], ["O", 0.7942, 0.4527, 0.8143], ["Mg", 0.1499, 0.8419, 0.7132], ["Mg", 0.2788, 0.8068, 0.9277], ["O", 0.8477, 0.2215, 0.9603], ["O", 0.5419, 0.8579, 0.7919], ["O", 0.6113, 0.1422, 0.8108], ["Mg", 0.5142, 0.6836, 0.666], ["Be", 0.7151, 0.2755, 0.881], ["O", 0.6776, 0.8429, 0.647], ["O", 0.346, 0.6216, 0.8471], ["Mg", 0.5631, 0.0292, 0.9175], ["Be", 0.3585, 0.0355, 0.9492], ["O", 0.8264, 0.2799, 0.8579], ["Be", 0.045, 0.6985, 0.8791], ["O", 0.7336, 0.7379, 0.8096], ["Mg", 0.4709, 0.3543, 0.8774], ["O", 0.4673, 0.8257, 0.9156], ["Mg", 0.906, 0.2193, 0.8909], ["Mg", 0.1596, 0.8964, 0.8288], ["Be", 0.7605, 0.9279, 0.8733], ["Mg", 0.8001, 0.1763, 0.817], ["O", 0.8934, 0.8133, 0.9117], ["O", 0.2981, 0.8049, 0.6961], ["O", 0.4579, 0.9283, 0.7413], ["O", 0.0276, 0.4019, 0.9164], ["O", 0.997, 0.9916, 0.959], ["O", 0.1776, 0.3425, 0.6493], ["Mg", 0.1482, 0.0165, 0.6661], ["O", 0.9319, 0.855, 0.752], ["Be", 0.6309, 0.6211, 0.7889], ["Be", 0.0257, 0.5337, 0.929], ["O", 0.2231, 0.4882, 0.7081], ["Mg", 0.9134, 0.9222, 0.8213], ["Mg", 0.0811, 0.1567, 0.7915], ["O", 0.8297, 0.64, 0.9617], ["Be", 0.9905, 0.4396, 0.7814], ["Mg", 0.0014, 0.7895, 0.9415], ["O", 0.7906, 0.0186, 0.9008], ["O", 0.7089, 0.1552, 0.698], ["Mg", 0.4167, 0.3731, 0.7864], ["Mg", 0.6522, 0.9906, 0.6673], ["O", 0.6649, 0.5348, 0.768], ["Be", 0.4365, 0.4928, 0.909], ["O", 0.2985, 0.0396, 0.7255], ["Mg", 0.174, 0.5007, 0.6678], ["O", 0.3849, 0.3924, 0.7453], ["O", 0.1376, 0.3159, 0.9593], ["O", 0.6202, 0.7459, 0.7464], ["O", 0.0439, 0.4997, 0.9618], ["O", 0.1801, 0.83, 0.649], ["Mg", 0.6253, 0.2996, 0.8311], ["O", 0.6772, 0.6919, 0.6959], ["O", 0.1958, 0.1769, 0.6989], ["Be", 0.4375, 0.3249, 0.9462], ["Mg", 0.7713, 0.6826, 0.8823], ["O", 0.8743, 0.0385, 0.6935], ["O", 0.8885, 0.619, 0.863], ["Mg", 0.4274, 0.5847, 0.7536], ["Mg", 0.8206, 0.3097, 0.6672], ["O", 0.0442, 0.1801, 0.7506], ["O", 0.1616, 0.8149, 0.7547], ["O", 0.8317, 0.6598, 0.6499], ["O", 0.6187, 0.8509, 0.8581], ["Mg", 0.8255, 0.9246, 0.9332], ["Mg", 0.0019, 0.6704, 0.6667], ["O", 0.3265, 0.1558, 0.6476], ["O", 0.6005, 0.2989, 0.8715], ["O", 0.0153, 0.7679, 0.8013], ["Mg", 0.6203, 0.1199, 0.7398], ["O", 0.0974, 0.5175, 0.806], ["O", 0.3317, 0.5429, 0.9078], ["O", 0.3659, 0.0115, 0.9153], ["O", 0.3347, 0.6825, 0.6496], ["Be", 0.9101, 0.5405, 0.7256], ["Be", 0.9943, 0.9164, 0.8864], ["Mg", 0.2361, 0.5077, 0.9437], ["O", 0.668, 0.3333, 0.6509], ["Mg", 0.3298, 0.3208, 0.6679], ["Mg", 0.8385, 0.8295, 0.6699], ["O", 0.4459, 0.2526, 0.8113], ["O", 0.3689, 0.0153, 0.7841], ["O", 0.107, 0.0773, 0.8997], ["O", 0.9868, 0.0125, 0.6463], ["Be", 0.6964, 0.4992, 0.9569], ["O", 0.3545, 0.6887, 0.9611], ["Be", 0.276, 0.1997, 0.8256], ["O", 0.8753, 0.891, 0.8623], ["O", 0.5621, 0.5665, 0.8876], ["O", 0.1298, 0.0488, 0.8178], ["Mg", 0.1998, 0.3203, 0.7266]]}, "structure_after_r2scan": {"lattice_angstrom": [[9.567, 5.524, 0.0], [-9.567, 5.524, 0.0], [0.0, 0.0, 46.079]], "sites_fractional": [["Ga", 0.9972, 0.4951, 0.6104], ["Ga", 0.1666, 0.8317, 0.6077], ["Ga", 0.9965, 0.0016, 0.6064], ["Ga", 0.167, 0.3349, 0.611], ["Ga", 0.3312, 0.6663, 0.6094], ["Ga", 0.3301, 0.1633, 0.6074], ["Ga", 0.4978, 0.4981, 0.6107], ["Ga", 0.6665, 0.8329, 0.6077], ["Ga", 0.4956, 0.9967, 0.6092], ["Ga", 0.6656, 0.3333, 0.6101], ["Ga", 0.8304, 0.6637, 0.6093], ["Ga", 0.8331, 0.1638, 0.6077], ["N", 0.1628, 0.6619, 0.5952], ["N", 0.3325, 0.9982, 0.594], ["N", 0.1656, 0.1688, 0.5947], ["N", 0.3339, 0.501, 0.5957], ["N", 0.4979, 0.8323, 0.5949], ["N", 0.4994, 0.333, 0.5957], ["N", 0.6642, 0.6634, 0.5953], ["N", 0.83, 0.9986, 0.5932], ["N", 0.6644, 0.1652, 0.596], ["N", 0.8324, 0.4977, 0.5956], ["N", 0.9982, 0.8325, 0.5953], ["N", 0.9998, 0.3318, 0.5954], ["Ga", 0.1661, 0.6654, 0.5528], ["Ga", 0.3336, 0.9998, 0.5521], ["Ga", 0.1668, 0.168, 0.5525], ["Ga", 0.3336, 0.5001, 0.5533], ["Ga", 0.4994, 0.8332, 0.5527], ["Ga", 0.5005, 0.3341, 0.553], ["Ga", 0.666, 0.6657, 0.5529], ["Ga", 0.8327, 0.9999, 0.5516], ["Ga", 0.6661, 0.1666, 0.5531], ["Ga", 0.8335, 0.4996, 0.5531], ["Ga", 0.9996, 0.8328, 0.5527], ["Ga", 0.0008, 0.3338, 0.553], ["N", 0.0, 0.5, 0.5386], ["N", 0.1667, 0.8333, 0.5386], ["N", 0.0, 0.0, 0.5386], ["N", 0.1667, 0.3333, 0.5386], ["N", 0.3333, 0.6667, 0.5386], ["N", 0.3333, 0.1667, 0.5386], ["N", 0.5, 0.5, 0.5386], ["N", 0.6667, 0.8333, 0.5386], ["N", 0.5, 0.0, 0.5386], ["N", 0.6667, 0.3333, 0.5386], ["N", 0.8333, 0.6667, 0.5386], ["N", 0.8333, 0.1667, 0.5386], ["Ga", 0.0, 0.5, 0.4962], ["Ga", 0.1667, 0.8333, 0.4962], ["Ga", 0.0, 0.0, 0.4962], ["Ga", 0.1667, 0.3333, 0.4962], ["Ga", 0.3333, 0.6667, 0.4962], ["Ga", 0.3333, 0.1667, 0.4962], ["Ga", 0.5, 0.5, 0.4962], ["Ga", 0.6667, 0.8333, 0.4962], ["Ga", 0.5, 0.0, 0.4962], ["Ga", 0.6667, 0.3333, 0.4962], ["Ga", 0.8333, 0.6667, 0.4962], ["Ga", 0.8333, 0.1667, 0.4962], ["N", 0.1667, 0.6667, 0.4823], ["N", 0.3333, 1.0, 0.4823], ["N", 0.1667, 0.1667, 0.4823], ["N", 0.3333, 0.5, 0.4823], ["N", 0.5, 0.8333, 0.4823], ["N", 0.5, 0.3333, 0.4823], ["N", 0.6667, 0.6667, 0.4823], ["N", 0.8333, 1.0, 0.4823], ["N", 0.6667, 0.1667, 0.4823], ["N", 0.8333, 0.5, 0.4823], ["N", 0.0, 0.8333, 0.4823], ["N", 1.0, 0.3333, 0.4823], ["Ga", 0.1667, 0.6667, 0.4398], ["Ga", 0.3333, 1.0, 0.4398], ["Ga", 0.1667, 0.1667, 0.4398], ["Ga", 0.3333, 0.5, 0.4398], ["Ga", 0.5, 0.8333, 0.4398], ["Ga", 0.5, 0.3333, 0.4398], ["Ga", 0.6667, 0.6667, 0.4398], ["Ga", 0.8333, 1.0, 0.4398], ["Ga", 0.6667, 0.1667, 0.4398], ["Ga", 0.8333, 0.5, 0.4398], ["Ga", 0.0, 0.8333, 0.4398], ["Ga", 1.0, 0.3333, 0.4398], ["N", 0.0, 0.5, 0.4259], ["N", 0.1667, 0.8333, 0.4259], ["N", 0.0, 0.0, 0.4259], ["N", 0.1667, 0.3333, 0.4259], ["N", 0.3333, 0.6667, 0.4259], ["N", 0.3333, 0.1667, 0.4259], ["N", 0.5, 0.5, 0.4259], ["N", 0.6667, 0.8333, 0.4259], ["N", 0.5, 0.0, 0.4259], ["N", 0.6667, 0.3333, 0.4259], ["N", 0.8333, 0.6667, 0.4259], ["N", 0.8333, 0.1667, 0.4259], ["Ga", 0.0, 0.5, 0.3834], ["Ga", 0.1667, 0.8333, 0.3834], ["Ga", 0.0, 0.0, 0.3834], ["Ga", 0.1667, 0.3333, 0.3834], ["Ga", 0.3333, 0.6667, 0.3834], ["Ga", 0.3333, 0.1667, 0.3834], ["Ga", 0.5, 0.5, 0.3834], ["Ga", 0.6667, 0.8333, 0.3834], ["Ga", 0.5, 0.0, 0.3834], ["Ga", 0.6667, 0.3333, 0.3834], ["Ga", 0.8333, 0.6667, 0.3834], ["Ga", 0.8333, 0.1667, 0.3834], ["N", 0.1667, 0.6667, 0.3696], ["N", 0.3333, 1.0, 0.3696], ["N", 0.1667, 0.1667, 0.3696], ["N", 0.3333, 0.5, 0.3696], ["N", 0.5, 0.8333, 0.3696], ["N", 0.5, 0.3333, 0.3696], ["N", 0.6667, 0.6667, 0.3696], ["N", 0.8333, 1.0, 0.3696], ["N", 0.6667, 0.1667, 0.3696], ["N", 0.8333, 0.5, 0.3696], ["N", 0.0, 0.8333, 0.3696], ["N", 1.0, 0.3333, 0.3696], ["H", 0.3333, 1.0, 0.3474], ["H", 0.1667, 0.1667, 0.3474], ["H", 0.3333, 0.5, 0.3474], ["H", 0.5, 0.8333, 0.3474], ["H", 0.6667, 0.6667, 0.3474], ["H", 0.6667, 0.1667, 0.3474], ["H", 0.8333, 0.5, 0.3474], ["H", 0.0, 0.8333, 0.3474], ["H", 1.0, 0.3333, 0.3474], ["Ga", 0.0048, 0.5042, 0.0009], ["Ga", 0.1738, 0.8406, 0.9991], ["Ga", 0.9975, 0.9975, 0.9982], ["Ga", 0.1616, 0.3284, 0.0003], ["Ga", 0.3368, 0.6724, 0.001], ["Ga", 0.3355, 0.1672, 0.0013], ["Ga", 0.505, 0.4991, 0.9999], ["Ga", 0.6642, 0.8345, 0.998], ["Ga", 0.5019, 0.0044, 0.999], ["Ga", 0.6706, 0.3328, 0.001], ["Ga", 0.835, 0.6664, 0.0012], ["Ga", 0.8342, 0.1716, 0.9996], ["N", 0.17, 0.6722, 0.014], ["N", 0.3366, 0.0033, 0.0148], ["N", 0.1658, 0.1646, 0.0134], ["N", 0.3345, 0.4983, 0.0121], ["N", 0.5025, 0.8383, 0.014], ["N", 0.5031, 0.333, 0.0146], ["N", 0.6671, 0.6693, 0.0134], ["N", 0.8326, 0.002, 0.0123], ["N", 0.6683, 0.1673, 0.0142], ["N", 0.8368, 0.5, 0.0148], ["N", 0.0024, 0.8342, 0.0133], ["N", 0.0014, 0.3352, 0.0148], ["Ga", 0.167, 0.6679, 0.0563], ["Ga", 0.334, 0.0001, 0.0565], ["Ga", 0.1661, 0.166, 0.056], ["Ga", 0.3335, 0.4995, 0.0557], ["Ga", 0.5011, 0.8349, 0.0561], ["Ga", 0.5005, 0.3331, 0.0566], ["Ga", 0.6666, 0.6676, 0.056], ["Ga", 0.8331, 0.0002, 0.0553], ["Ga", 0.6666, 0.1664, 0.0563], ["Ga", 0.834, 0.4999, 0.0567], ["Ga", 0.0009, 0.8338, 0.0558], ["Ga", 0.9998, 0.3333, 0.0566], ["N", 0.0, 0.5, 0.0703], ["N", 0.1667, 0.8333, 0.0703], ["N", 0.0, 0.0, 0.0703], ["N", 0.1667, 0.3333, 0.0703], ["N", 0.3333, 0.6667, 0.0703], ["N", 0.3333, 0.1667, 0.0703], ["N", 0.5, 0.5, 0.0703], ["N", 0.6667, 0.8333, 0.0703], ["N", 0.5, 0.0, 0.0703], ["N", 0.6667, 0.3333, 0.0703], ["N", 0.8333, 0.6667, 0.0703], ["N", 0.8333, 0.1667, 0.0703], ["Ga", 0.0, 0.5, 0.1127], ["Ga", 0.1667, 0.8333, 0.1127], ["Ga", 0.0, 0.0, 0.1127], ["Ga", 0.1667, 0.3333, 0.1127], ["Ga", 0.3333, 0.6667, 0.1127], ["Ga", 0.3333, 0.1667, 0.1127], ["Ga", 0.5, 0.5, 0.1127], ["Ga", 0.6667, 0.8333, 0.1127], ["Ga", 0.5, 0.0, 0.1127], ["Ga", 0.6667, 0.3333, 0.1127], ["Ga", 0.8333, 0.6667, 0.1127], ["Ga", 0.8333, 0.1667, 0.1127], ["N", 0.1667, 0.6667, 0.1266], ["N", 0.3333, 1.0, 0.1266], ["N", 0.1667, 0.1667, 0.1266], ["N", 0.3333, 0.5, 0.1266], ["N", 0.5, 0.8333, 0.1266], ["N", 0.5, 0.3333, 0.1266], ["N", 0.6667, 0.6667, 0.1266], ["N", 0.8333, 1.0, 0.1266], ["N", 0.6667, 0.1667, 0.1266], ["N", 0.8333, 0.5, 0.1266], ["N", 0.0, 0.8333, 0.1266], ["N", 1.0, 0.3333, 0.1266], ["Ga", 0.1667, 0.6667, 0.1691], ["Ga", 0.3333, 1.0, 0.1691], ["Ga", 0.1667, 0.1667, 0.1691], ["Ga", 0.3333, 0.5, 0.1691], ["Ga", 0.5, 0.8333, 0.1691], ["Ga", 0.5, 0.3333, 0.1691], ["Ga", 0.6667, 0.6667, 0.1691], ["Ga", 0.8333, 1.0, 0.1691], ["Ga", 0.6667, 0.1667, 0.1691], ["Ga", 0.8333, 0.5, 0.1691], ["Ga", 0.0, 0.8333, 0.1691], ["Ga", 1.0, 0.3333, 0.1691], ["N", 0.0, 0.5, 0.183], ["N", 0.1667, 0.8333, 0.183], ["N", 0.0, 0.0, 0.183], ["N", 0.1667, 0.3333, 0.183], ["N", 0.3333, 0.6667, 0.183], ["N", 0.3333, 0.1667, 0.183], ["N", 0.5, 0.5, 0.183], ["N", 0.6667, 0.8333, 0.183], ["N", 0.5, 0.0, 0.183], ["N", 0.6667, 0.3333, 0.183], ["N", 0.8333, 0.6667, 0.183], ["N", 0.8333, 0.1667, 0.183], ["Ga", 0.0, 0.5, 0.2255], ["Ga", 0.1667, 0.8333, 0.2255], ["Ga", 0.0, 0.0, 0.2255], ["Ga", 0.1667, 0.3333, 0.2255], ["Ga", 0.3333, 0.6667, 0.2255], ["Ga", 0.3333, 0.1667, 0.2255], ["Ga", 0.5, 0.5, 0.2255], ["Ga", 0.6667, 0.8333, 0.2255], ["Ga", 0.5, 0.0, 0.2255], ["Ga", 0.6667, 0.3333, 0.2255], ["Ga", 0.8333, 0.6667, 0.2255], ["Ga", 0.8333, 0.1667, 0.2255], ["N", 0.1667, 0.6667, 0.2393], ["N", 0.3333, 1.0, 0.2393], ["N", 0.1667, 0.1667, 0.2393], ["N", 0.3333, 0.5, 0.2393], ["N", 0.5, 0.8333, 0.2393], ["N", 0.5, 0.3333, 0.2393], ["N", 0.6667, 0.6667, 0.2393], ["N", 0.8333, 1.0, 0.2393], ["N", 0.6667, 0.1667, 0.2393], ["N", 0.8333, 0.5, 0.2393], ["N", 0.0, 0.8333, 0.2393], ["N", 1.0, 0.3333, 0.2393], ["H", 0.3333, 1.0, 0.2615], ["H", 0.1667, 0.1667, 0.2615], ["H", 0.3333, 0.5, 0.2615], ["H", 0.5, 0.8333, 0.2615], ["H", 0.6667, 0.6667, 0.2615], ["H", 0.6667, 0.1667, 0.2615], ["H", 0.8333, 0.5, 0.2615], ["H", 0.0, 0.8333, 0.2615], ["H", 1.0, 0.3333, 0.2615], ["Mg", 0.462, 0.6995, 0.8825], ["Mg", 0.1554, 0.6032, 0.7337], ["Be", 0.477, 0.1487, 0.7903], ["O", 0.1031, 0.5972, 0.8652], ["Mg", 0.7107, 0.8883, 0.775], ["Mg", 0.1543, 0.6927, 0.7914], ["O", 0.9484, 0.4981, 0.7541], ["O", 0.0315, 0.6146, 0.7045], ["O", 0.4779, 0.9841, 0.6502], ["O", 0.4553, 0.2663, 0.6978], ["O", 0.5385, 0.8217, 0.6991], ["Be", 0.4928, 0.7808, 0.9452], ["Be", 0.788, 0.0777, 0.7137], ["O", 0.2804, 0.201, 0.8606], ["Be", 0.3015, 0.9484, 0.7553], ["Mg", 0.2506, 0.0371, 0.8863], ["O", 0.296, 0.6533, 0.7659], ["O", 0.7533, 0.0408, 0.7458], ["O", 0.6914, 0.3552, 0.9601], ["O", 0.7122, 0.2208, 0.912], ["Be", 0.6152, 0.759, 0.7157], ["O", 0.2651, 0.7973, 0.8274], ["O", 0.99, 0.4852, 0.6513], ["Be", 0.9914, 0.3323, 0.9498], ["Mg", 0.0101, 0.0033, 0.7222], ["Be", 0.3121, 0.1614, 0.7134], ["O", 0.7538, 0.4898, 0.7132], ["Mg", 0.5505, 0.3676, 0.7336], ["O", 0.372, 0.3319, 0.917], ["O", 0.3374, 0.1715, 0.96], ["O", 0.8328, 0.1513, 0.6484], ["O", 0.011, 0.8599, 0.6908], ["Mg", 0.7471, 0.3977, 0.773], ["Mg", 0.4901, 0.1639, 0.667], ["O", 0.5697, 0.2352, 0.7602], ["Be", 0.7365, 0.2585, 0.9443], ["Mg", 0.2571, 0.4898, 0.8106], ["Be", 0.4268, 0.8046, 0.7672], ["O", 0.2341, 0.3059, 0.8072], ["Mg", 0.8248, 0.6323, 0.8187], ["O", 0.8658, 0.0502, 0.7981], ["Mg", 0.6667, 0.5048, 0.6734], ["O", 0.0702, 0.266, 0.8709], ["Mg", 0.5367, 0.7205, 0.8228], ["O", 0.1975, 0.8764, 0.9595], ["Be", 0.0219, 0.8004, 0.7684], ["Be", 0.4249, 0.8502, 0.712], ["Mg", 0.1573, 0.4603, 0.8804], ["O", 0.8642, 0.2671, 0.7798], ["Be", 0.3186, 0.8279, 0.6609], ["O", 0.495, 0.4961, 0.6518], ["O", 0.0602, 0.6713, 0.9161], ["O", 0.5345, 0.4673, 0.9606], ["Mg", 0.4503, 0.9395, 0.8147], ["Mg", 0.9272, 0.4727, 0.8423], ["O", 0.4627, 0.559, 0.7939], ["O", 0.642, 0.8331, 0.9581], ["Mg", 0.1514, 0.1524, 0.9388], ["O", 0.4938, 0.0292, 0.96], ["Be", 0.883, 0.1459, 0.7657], ["Mg", 0.762, 0.6643, 0.7342], ["Be", 0.1412, 0.1832, 0.8752], ["Be", 0.9175, 0.0865, 0.6625], ["O", 0.0997, 0.8594, 0.8712], ["Be", 0.2344, 0.6727, 0.8462], ["O", 0.7796, 0.4417, 0.8134], ["Mg", 0.1434, 0.8331, 0.7139], ["Mg", 0.2703, 0.8018, 0.9269], ["O", 0.8406, 0.2178, 0.9601], ["O", 0.5293, 0.847, 0.7926], ["O", 0.5944, 0.1291, 0.8124], ["Mg", 0.51, 0.6782, 0.6666], ["Be", 0.7048, 0.273, 0.8811], ["O", 0.6717, 0.8382, 0.6475], ["O", 0.332, 0.6079, 0.8463], ["Mg", 0.561, 0.0218, 0.9166], ["Be", 0.3556, 0.0328, 0.9483], ["O", 0.8127, 0.2735, 0.8578], ["Be", 0.0315, 0.69, 0.8779], ["O", 0.7247, 0.7392, 0.8049], ["Mg", 0.4562, 0.3467, 0.8774], ["O", 0.4583, 0.818, 0.9152], ["Mg", 0.8901, 0.2109, 0.8911], ["Mg", 0.151, 0.8907, 0.8279], ["Be", 0.7441, 0.9186, 0.8727], ["Mg", 0.786, 0.1702, 0.8175], ["O", 0.8807, 0.8045, 0.9111], ["O", 0.3006, 0.8238, 0.6944], ["O", 0.4401, 0.9109, 0.7428], ["O", 0.0153, 0.3945, 0.9164], ["O", 0.9904, 0.9865, 0.9585], ["O", 0.1818, 0.3525, 0.6506], ["Mg", 0.1445, 0.0086, 0.6656], ["O", 0.9286, 0.8354, 0.7496], ["Be", 0.6189, 0.6222, 0.782], ["Be", 0.0163, 0.5281, 0.9288], ["O", 0.2251, 0.4915, 0.7124], ["Mg", 0.9031, 0.9197, 0.8212], ["Mg", 0.0771, 0.1499, 0.7904], ["O", 0.8243, 0.6376, 0.9617], ["Be", 0.9736, 0.4201, 0.7806], ["Mg", 0.994, 0.7865, 0.9408], ["O", 0.7695, 0.0081, 0.9006], ["O", 0.7053, 0.1456, 0.6995], ["Mg", 0.4108, 0.3651, 0.786], ["Mg", 0.6452, 0.9832, 0.6687], ["O", 0.659, 0.5212, 0.766], ["Be", 0.4226, 0.4868, 0.9086], ["O", 0.2682, 0.0287, 0.7302], ["Mg", 0.1719, 0.5083, 0.6708], ["O", 0.3713, 0.3722, 0.7445], ["O", 0.1304, 0.3113, 0.9593], ["O", 0.6062, 0.7207, 0.748], ["O", 0.0402, 0.497, 0.9616], ["O", 0.1781, 0.8306, 0.6477], ["Mg", 0.6116, 0.2919, 0.8312], ["O", 0.6724, 0.6848, 0.6963], ["O", 0.1856, 0.1679, 0.6985], ["Be", 0.4299, 0.3218, 0.946], ["Mg", 0.758, 0.672, 0.882], ["O", 0.8646, 0.0244, 0.6937], ["O", 0.8754, 0.613, 0.8615], ["Mg", 0.3994, 0.5628, 0.7502], ["Mg", 0.8158, 0.3055, 0.6684], ["O", 0.0285, 0.1695, 0.7504], ["O", 0.1514, 0.79, 0.755], ["O", 0.8281, 0.6573, 0.6494], ["O", 0.6035, 0.8405, 0.8569], ["Mg", 0.8164, 0.9185, 0.9326], ["Mg", 0.0008, 0.6744, 0.6668], ["O", 0.3219, 0.1522, 0.6472], ["O", 0.5919, 0.2997, 0.8717], ["O", 0.0057, 0.7553, 0.8009], ["Mg", 0.6106, 0.1014, 0.7421], ["O", 0.0758, 0.4964, 0.8057], ["O", 0.3177, 0.5363, 0.9071], ["O", 0.3592, 0.0065, 0.9145], ["O", 0.333, 0.6834, 0.6501], ["Be", 0.9028, 0.5255, 0.7232], ["Be", 0.9813, 0.9071, 0.8857], ["Mg", 0.227, 0.5036, 0.9435], ["O", 0.6633, 0.3274, 0.6509], ["Mg", 0.3249, 0.3136, 0.6685], ["Mg", 0.8327, 0.8248, 0.6703], ["O", 0.4311, 0.2403, 0.8115], ["O", 0.3503, 0.9965, 0.7865], ["O", 0.0948, 0.0664, 0.8997], ["O", 0.9831, 0.0097, 0.6464], ["Be", 0.6912, 0.4968, 0.9565], ["O", 0.3496, 0.6832, 0.9611], ["Be", 0.2655, 0.1937, 0.8254], ["O", 0.8609, 0.8851, 0.8619], ["O", 0.5483, 0.5593, 0.8872], ["O", 0.1167, 0.0408, 0.8176], ["Mg", 0.1846, 0.3062, 0.7266]]}, "definitions": "The barrier for holes is the channel's valence edge less the insulator's, and that for electrons is the insulator's conduction edge less the channel's. By our own rule, the glass's valence edge passes over one filled level for every 20 anions, which in oxides usually puts it 0.2 to 0.7 eV under the highest, and with nitrogen can put it further. Its conduction edge passes over up to as many empty levels that are spread over fewer than ten atoms.", "run_times": ["r²SCAN and HSE06 on the channel's crystal (4 atoms): 11 s on 16 vCPUs (Intel Xeon).", "melt, quench and vibrations of the glass with PET-MAD, 6 runs (140 atoms): 1,570 to 3,437 s each on 4 vCPUs (AMD EPYC, Intel Xeon).", "r²SCAN relaxation of the glass in the DFT code, 6 runs (140 atoms): 161 to 598 s each on 16 vCPUs (Intel Xeon).", "levels of the glass in the DFT code, once with HSE06 and twice with dielectric-dependent PBE0, 6 runs (140 atoms): 346 to 838 s each on 16 vCPUs (Intel Xeon).", "melt and quench of the insulator on the channel with PET-MAD, 10 runs (323 atoms): 619 to 3,010 s each on 16 vCPUs (AMD EPYC, Intel Xeon).", "r²SCAN relaxation of the stack in the DFT code, 10 runs (413 atoms): 394 to 1,127 s each on 16 vCPUs (Intel Xeon)."]}